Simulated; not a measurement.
{"formula": "Y2Ru3Ge5", "space_group": "Ibam", "property": "Seebeck coefficient against doping and temperature", "of": {"carriers": "electrons"}, "method": {"name": "Boltzmann equation at a constant relaxation time, on HSE06's bands with spin–orbit coupling, as our own script fitted them to its levels and r²SCAN's", "program": "The DFT code and BoltzTraP2 26.3.1", "known_error": "In our tests on five undoped semimetals at 300 K, it had the wrong sign in two, and missed the measured coefficients by 8 to 79 μV/K, while it gave another, Fe₂VAl, a false gap of about 1 eV. In later tests with the DFT code on ScAs and WSi₂, whose bands overlap by over 1 eV, it had the right signs, and missed their small coefficients by up to 7 μV/K. Our only test on a doped crystal whose bands overlap by over 0.1 eV in r²SCAN was Cu₃SbSe₄, which is really a semiconductor, and there it missed measured coefficients by up to 370 μV/K."}, "notes": ["BoltzTraP2 interpolated the bands from 705 k-points that symmetry leaves distinct, and misses further points near the edges by about 7 meV.", "Each mass is that of one parabolic band with as many electrons and the same conductivity or Seebeck coefficient. Those are of the electrons alone, and count the undoped crystal's own among them.", "The values without an axis are for grains of all orientations side by side.", "While one sign of carrier conducts, the coefficient depends on how the relaxation time changes with energy, and not on its length. The second set of values has scattering in proportion to the density of states, which in doped crystals missed measurements by more, nearly always falling short, and sometimes had the wrong sign. Among undoped semimetals it had the measured sign in CoSi, NbP, NbAs, TaAs and ScAs, but on r²SCAN's bands not in Fe₂VAl.", "Doping only moves the Fermi level in the static crystal's bands, which is crude at 10²¹ per cm³. Phonon drag and polarons are left out, and whether the crystal can be so doped or so heated isn't calculated."], "caution": "Some of these results are doubtful; see the notes after them.", "values": {"net_doping_per_cm3": [1e+18, 1e+19, 1e+20, 1e+21], "seebeck_coefficient_microvolt_per_K": {"300 K": [-2, -3, -18, -12], "600 K": [8, 7, -1, -19], "900 K": [13, 12, 9, -12]}, "seebeck_coefficient_with_scattering_by_density_of_states_microvolt_per_K": {"300 K": [-2, -1, 6, -2], "600 K": [1, 2, 3, 14], "900 K": [4, 4, 6, 21]}, "seebeck_coefficient_by_axis_microvolt_per_K": {"a": {"300 K": [-16, -19, -41, -5], "600 K": [-2, -3, -11, -12], "900 K": [9, 9, 5, -8]}, "b": {"300 K": [-15, -17, -29, -17], "600 K": [1, 0, -10, -31], "900 K": [14, 14, 7, -34]}, "c": {"300 K": [6, 5, -6, -16], "600 K": [14, 13, 6, -22], "900 K": [15, 14, 11, -10]}}, "conductivity_over_relaxation_time_1e18_per_ohm_m_s": {"300 K": [42, 42, 44, 70], "600 K": [53, 53, 53, 65], "900 K": [60, 60, 60, 64]}, "conductivity_over_relaxation_time_by_axis_1e18_per_ohm_m_s": {"a": {"300 K": [35, 35, 39, 72], "600 K": [48, 49, 49, 64], "900 K": [56, 56, 56, 60]}, "b": {"300 K": [10, 10, 11, 19], "600 K": [13, 13, 13, 18], "900 K": [16, 16, 16, 18]}, "c": {"300 K": [81, 81, 81, 120], "600 K": [97, 97, 96, 110], "900 K": [110, 110, 110, 110]}}, "undoped_seebeck_coefficient_microvolt_per_K": {"300 K": -2, "600 K": 8, "900 K": 13}, "undoped_seebeck_coefficient_with_scattering_by_density_of_states_microvolt_per_K": {"300 K": -2, "600 K": 1, "900 K": 4}, "undoped_seebeck_coefficient_by_axis_microvolt_per_K": {"a": {"300 K": -16, "600 K": -1, "900 K": 9}, "b": {"300 K": -15, "600 K": 1, "900 K": 14}, "c": {"300 K": 6, "600 K": 14, "900 K": 15}}, "undoped_conductivity_over_relaxation_time_1e18_per_ohm_m_s": {"300 K": 42, "600 K": 53, "900 K": 60}, "undoped_conductivity_over_relaxation_time_by_axis_1e18_per_ohm_m_s": {"a": {"300 K": 35, "600 K": 48, "900 K": 56}, "b": {"300 K": 10, "600 K": 13, "900 K": 16}, "c": {"300 K": 81, "600 K": 97, "900 K": 110}}, "undoped_carriers_of_each_sign_per_cm3": {"300 K": 1.4e+20, "600 K": 2.6e+20, "900 K": 4.1e+20}, "fermi_level_above_the_conduction_band_bottom_eV": {"300 K": [0.14, 0.14, 0.16, 0.29], "600 K": [0.14, 0.15, 0.16, 0.28], "900 K": [0.15, 0.15, 0.16, 0.27]}, "conductivity_mass_in_electron_masses": {"300 K": [0.22, 0.22, 0.23, 0.43], "600 K": [0.31, 0.31, 0.32, 0.5], "900 K": [0.43, 0.43, 0.44, 0.62]}, "seebeck_mass_in_electron_masses": {"300 K": [1.1, 1.1, 1.2, 0.69], "600 K": [1.1, 1.1, 1.1, 0.77], "900 K": [0.99, 0.99, 0.98, 0.8]}, "highest_power_factor_over_relaxation_time_1e10_W_per_m_K2_s": {"300 K": 5.1, "600 K": 3.2, "900 K": 0.86}, "doping_at_that_power_factor_per_cm3": {"300 K": 4e+20, "600 K": 7e+20, "900 K": 1e+21}, "seebeck_coefficient_at_that_power_factor_microvolt_per_K": {"300 K": -31, "600 K": -23, "900 K": -12}, "overlap_of_these_bands_eV": 0.35}, "structure": {"cell": {"a": 9.82, "b": 12.41, "c": 5.753}, "sites": [["Y", "8j", 0.2311, 0.3613, 0], ["Ru", "4a", 0, 0, 0.25], ["Ru", "8j", 0.0923, 0.6469, 0], ["Ge", "4b", 0.5, 0, 0.25], ["Ge", "8g", 0, 0.208, 0.25], ["Ge", "8j", 0.1741, 0.0889, 0]], "relaxed_in": "r²SCAN", "starting_structure": "a calculated one from the Materials Project"}, "ground_state": {"method": "r²SCAN", "program": "dft", "energy_above_hull_meV_per_atom": 0, "magnetic_order": "none"}, "notes_on_the_results": {"notes": ["The bands are r²SCAN's, corrected by a fit to HSE06's own levels at 60 k-points. Near the edges the fit misses a point that is left out of it by about 16 meV, on average.", "The bands have an overlap of 0.35 eV, against an overlap of 0.34 eV in r²SCAN with spin–orbit coupling. A narrow gap or an overlap can change much with the method, and these results with it. HSE06 was made self-consistent on a thin k-mesh, which can widen a narrow gap by about 0.05 eV.", "Within 0.3 eV of their bottom, the conduction bands have minima at a point near k = (0.01, 0, 0.35) (2 valleys) and at a point near k = (0.75, 0, 0.36) (4 valleys, 0.11 eV higher). Here k is in the reciprocal axes of the conventional cell. Near the valence band's top the fit misses one of HSE06's own levels by 36 meV. Valleys with a barrier of under 15 meV between them count as one.", "If the real crystal has a gap, even HSE06 may leave it too narrow or closed, since the structure was relaxed without one, which can move the bonds that set it.", "The undoped crystal's own electrons and holes change the coefficient by 10 μV/K or more up to 10²⁰ per cm³ at 300 K, up to 10²¹ at 600 K and up to 10²¹ at 900 K, and the second set's often at heavier doping and lower temperature too. Those values, of which some even have their sign reversed, hang on the overlap, and on giving electrons and holes the same relaxation time.", "The undoped values hang on the overlap, and the coefficient above all on the assumption that electrons and holes have the same relaxation time.", "The highest power factor is sought among the dopings of 10¹⁷ to 10²¹ per cm³ that give the coefficient the carriers' own sign, and leave the Fermi level within 0.5 eV of the overlap. At 900 K it is still rising at one of those limits. At 300, 600 and 900 K its coefficient is under 100 μV/K in size, so the carriers' own conduction of heat would leave a poor thermoelectric.", "The remaining notes are on the crystal's structure and ground state.", "Learned potentials relaxed some other structures of this formula and put them higher, and DFT didn't calculate them, so one may still be lower."]}, "run_times": {"this_property": ["r²SCAN+SOC single point with band energies, 19 runs (20 atoms, 192 k-points): from 75 s (bands at 4 k-points) to 4.3 min (bands at 49 k-points) on 16 vCPUs, summing to 41 min.", "Gaussian-process model of a hybrid's correction to the bands, 5 runs: 2 to 5 s each on 4 vCPUs (AMD EPYC), summing to 18 s.", "HSE06+SOC single point with band energies, 9 runs (20 atoms, 16 k-points, bands at 6 k-points, light settings): 2.0 to 3.0 min each on 32 vCPUs (Intel Xeon), summing to 23 min.", "BoltzTraP2, band interpolation and Boltzmann transport (20 atoms, 13 bands, 705 irreducible k-points): 18 s on 4 vCPUs (AMD EPYC).", "BoltzTraP2, band interpolation and search for valleys (20 atoms, 13 bands, 705 irreducible k-points): 14 s on 4 vCPUs (AMD EPYC).", "Together these used 23 vCPU-hours."]}}